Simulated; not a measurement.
{"formula": "BaBi2O5", "space_group": "Cmcm", "property": "Seebeck coefficient against doping and temperature", "of": {"carriers": "holes"}, "method": {"name": "Boltzmann equation at a constant relaxation time, on r²SCAN's bands with spin–orbit coupling", "program": "The DFT code and BoltzTraP2 26.3.1", "known_error": "In our tests on six undoped semimetals at 300 K, it had the wrong sign in four, and missed the measured coefficients by 9 to 177 μV/K. In later tests with the DFT code on ScAs and WSi₂, whose bands overlap by over 1 eV, it had the right signs, and missed their small coefficients by up to 7 μV/K. In our tests on 18 doped crystals with gaps under 1 eV in r²SCAN, it missed 76 measured coefficients by 24 μV/K in the median, and nine in ten by under 100. Our checks add no k-points between the lines that a note describes, so a value can occasionally be off by several times what they show, above all where many bands cross near an edge, as in a supercell."}, "notes": ["Each mass is that of one parabolic band with as many holes and the same conductivity or Seebeck coefficient. Those are of the holes alone, and count the undoped crystal's own among them.", "The values without an axis are for grains of all orientations side by side.", "While one sign of carrier conducts, the coefficient depends on how the relaxation time changes with energy, and not on its length. The second set of values has scattering in proportion to the density of states, which in doped crystals missed measurements by more, nearly always falling short, and sometimes had the wrong sign. Among undoped semimetals it had the measured sign in CoSi, NbP, NbAs, TaAs and ScAs, but on r²SCAN's bands not in Fe₂VAl.", "Doping only moves the Fermi level in the static crystal's bands, which is crude at 10²¹ per cm³. Phonon drag and polarons are left out, and whether the crystal can be so doped or so heated isn't calculated."], "caution": "Some of these results are doubtful; see the notes after them.", "values": {"net_doping_per_cm3": [1e+18, 1e+19, 1e+20, 1e+21], "seebeck_coefficient_microvolt_per_K": {"300 K": [-9, 1, null, 74], "600 K": [-13, -9, 30, 110], "900 K": [-8, -6, 12, 104]}, "seebeck_coefficient_with_scattering_by_density_of_states_microvolt_per_K": {"300 K": [null, null, null, null], "600 K": [null, null, -43, null], "900 K": [-34, -34, -35, -16]}, "seebeck_coefficient_by_axis_microvolt_per_K": {"a": {"300 K": [55, 69, 126, 136], "600 K": [59, 67, 132, 176], "900 K": [52, 56, 89, 172]}, "b": {"300 K": [-49, -43, 48, 64], "600 K": [-33, -30, -1, 86], "900 K": [-29, -28, -15, 64]}, "c": {"300 K": [null, null, null, 57], "600 K": [-21, -18, 17, 89], "900 K": [-19, -17, -2, 82]}}, "conductivity_over_relaxation_time_1e18_per_ohm_m_s": {"300 K": [null, null, null, 28], "600 K": [12, 12, 12, 26], "900 K": [18, 18, 18, 26]}, "conductivity_over_relaxation_time_by_axis_1e18_per_ohm_m_s": {"a": {"300 K": [1.6, 1.7, 2.7, 17], "600 K": [4.4, 4.4, 4.9, 19], "900 K": [9.2, 9.2, 9.6, 21]}, "b": {"300 K": [3.2, 3.1, 2.9, 11], "600 K": [5.4, 5.3, 5.1, 9.1], "900 K": [7.4, 7.4, 7.2, 8.9]}, "c": {"300 K": [null, null, null, 55], "600 K": [26, 26, 25, 49], "900 K": [37, 37, 36, 48]}}, "undoped_seebeck_coefficient_microvolt_per_K": {"300 K": -10, "600 K": -14, "900 K": -8}, "undoped_seebeck_coefficient_with_scattering_by_density_of_states_microvolt_per_K": {"300 K": null, "600 K": null, "900 K": -34}, "undoped_seebeck_coefficient_by_axis_microvolt_per_K": {"a": {"300 K": 53, "600 K": 58, "900 K": 52}, "b": {"300 K": -50, "600 K": -33, "900 K": -29}, "c": {"300 K": null, "600 K": -21, "900 K": -19}}, "undoped_conductivity_over_relaxation_time_1e18_per_ohm_m_s": {"300 K": null, "600 K": 12, "900 K": 18}, "undoped_conductivity_over_relaxation_time_by_axis_1e18_per_ohm_m_s": {"a": {"300 K": 1.6, "600 K": 4.4, "900 K": 9.2}, "b": {"300 K": 3.2, "600 K": 5.4, "900 K": 7.4}, "c": {"300 K": null, "600 K": 26, "900 K": 37}}, "undoped_carriers_of_each_sign_per_cm3": {"300 K": 3.4e+19, "600 K": 1.1e+20, "900 K": 2.4e+20}, "fermi_level_below_the_valence_band_top_eV": {"300 K": [0.02, 0.03, 0.07, 0.17], "600 K": [0.0, 0.0, 0.03, 0.15], "900 K": [-0.02, -0.02, 0.0, 0.12]}, "conductivity_mass_in_electron_masses": {"300 K": [null, null, null, 1.0], "600 K": [0.77, 0.78, 0.82, 1.1], "900 K": [1.1, 1.1, 1.1, 1.3]}, "seebeck_mass_in_electron_masses": {"300 K": [1.0, 1.0, null, 2.6], "600 K": [1.8, 1.8, 1.9, 2.4], "900 K": [2.1, 2.1, 2.1, 2.2]}, "highest_power_factor_over_relaxation_time_1e10_W_per_m_K2_s": {"300 K": null, "600 K": 31, "900 K": 29}, "doping_at_that_power_factor_per_cm3": {"300 K": null, "600 K": 1e+21, "900 K": 1e+21}, "seebeck_coefficient_at_that_power_factor_microvolt_per_K": {"300 K": null, "600 K": 110, "900 K": 104}, "overlap_of_these_bands_eV": 0.08}, "structure": {"cell": {"a": 4.299, "b": 11.765, "c": 11.184}, "sites": [["Ba", "4c", 0, 0.0956, 0.25], ["Bi", "8f", 0, 0.3629, 0.0569], ["O", "4c", 0, 0.3268, 0.25], ["O", "8f", 0, 0.1778, 0.5104], ["O", "8f", 0, 0.4522, 0.611]], "relaxed_in": "r²SCAN", "starting_structure": "a calculated one from the Alexandria database"}, "ground_state": {"method": "r²SCAN", "program": "dft", "energy_above_hull_meV_per_atom": 79, "magnetic_order": "none"}, "notes_on_the_results": {"notes": ["The undoped crystal's own electrons and holes change the coefficient by 10 μV/K or more up to 10²⁰ per cm³ at 300 K, up to 10²¹ at 600 K and up to 10²¹ at 900 K, and the second set's often at heavier doping and lower temperature too. Those values, of which some even have their sign reversed, hang on the overlap, and on giving electrons and holes the same relaxation time. r²SCAN can close a real gap. HSE06 gives these bands no gap.", "The bands have an overlap of 0.08 eV, against an overlap of 0.14 eV without spin–orbit coupling. A narrow gap or an overlap can change much with the method, and these results with it.", "Within 0.3 eV of their top, the valence bands have maxima at a point near k = (0.23, 0, 0) (2 valleys) and at the zone-boundary point k = (0.5, 0.5, 0.5) (one valley, 0.20 eV lower). Here k is in the reciprocal axes of the conventional cell. Valleys with a barrier of under 15 meV between them count as one. Where two bands cross, the interpolation can make the crossing look like a valley.", "The sums count the calculated bands' states within 1.2 eV of the band edges, with BoltzTraP2's limit on the Fermi function's argument (fd._FD_XMAX) set to 60. For the second set, our script finds the mean squared velocity at each energy in bins of 0.005 meV, on up to eight randomly shifted k-meshes.", "BoltzTraP2 interpolated the bands from 2,565 k-points that symmetry leaves distinct, and misses further points near the edges by about 1 meV. The crystal's lattice planes lie up to 11.2 Å apart, so each k-point near a band edge was put on a line of 12 across the zone, at right angles to those planes. As a check, the sums were repeated with lines of half as many, and with a Fourier series that is smoother from one line to the next, and on a coarser mesh of the interpolated bands, each time with other random shifts. That changes the given tables of Seebeck coefficients and conductivities by 5% or less, with a coefficient's size taken as at least 86 μV/K and at most 500. Any that it changes by over 5%, or doesn't give, is null, as is an axis's coefficient wherever its conductivity is. So is any mass or power factor that rests on one, or itself changes by over 10%, or whose best doping isn't settled.", "If the real crystal has a gap, even HSE06 may leave it too narrow or closed, since the structure was relaxed without one, which can move the bonds that set it.", "The undoped values hang on the overlap, and the coefficient above all on the assumption that electrons and holes have the same relaxation time.", "The highest power factor is sought among the dopings of 10¹⁷ to 10²¹ per cm³ that give the coefficient the carriers' own sign, and leave the Fermi level within 0.5 eV of the overlap. At 600 and 900 K it is still rising at one of those limits.", "The remaining notes are on the crystal's structure and ground state.", "Learned potentials relaxed some other structures of this formula and put them higher, and DFT didn't calculate them, so one may still be lower.", "The ground state's bands, in r²SCAN, touch or overlap only slightly, and that functional can close a real gap."]}, "run_times": {"this_property": ["r²SCAN+SOC single point with band energies, 4 runs (16 atoms, 192 k-points): from 34 s (bands at 40 k-points) to 1.8 min (bands at 253 k-points) on 16 vCPUs (AMD EPYC), summing to 5.3 min.", "r²SCAN+SOC single point with band energies, 8 runs (16 atoms, 192 k-points): from 3.2 min (bands at 241 k-points) to 17 min (bands at 242 k-points) on 16 vCPUs (Intel Xeon), summing to 50 min.", "BoltzTraP2, band interpolation and Boltzmann transport, 4 runs (16 atoms, 4 bands): from 52 s to 2.0 min (both of those: 2,565 irreducible k-points) on 4 vCPUs (AMD EPYC), summing to 5.9 min.", "BoltzTraP2, band interpolation and search for valleys (16 atoms, 4 bands, 641 irreducible k-points): 19 s on 4 vCPUs (AMD EPYC).", "Together these used 15 vCPU-hours."]}}